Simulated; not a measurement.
{"formula": "V2Ni6Ir", "space_group": "C2/m", "property": "Mössbauer parameters", "of": {"nucleus": "193Ir"}, "method": {"name": "r²SCAN", "program": "dft", "known_error": "These runs use's own PAW data, which differ from the ground state's."}, "notes": ["Spin–orbit coupling is left out, which can move the gradients at and beside Ir. In our tests it moved some heavy elements' by next to nothing, and Bi's in Bi₂Se₃ by over half."], "values": {"sites": {"Ir": {"isomer_shift_mm_per_s": 1.59, "quadrupole_splitting_mm_per_s": -3.31, "Vzz_1e21_V_per_m2": -21.3, "asymmetry": 0.22, "Vzz_axis": "at 45° to its shortest bond (to Ni)"}}}, "structure": {"cell": {"a": 8.101, "b": 3.534, "c": 7.582, "beta": 110.23}, "sites": [["V", "4i", 0.3279, 0, 0.7664], ["Ni", "4i", 0.0005, 0, 0.6638], ["Ni", "4i", 0.3327, 0, 0.1122], ["Ni", "4i", 0.3344, 0, 0.4469], ["Ir", "2a", 0, 0, 0]], "relaxed_in": "r²SCAN", "starting_structure": "a calculated one from the Alexandria database"}, "ground_state": {"method": "r²SCAN", "program": "dft", "energy_above_hull_meV_per_atom": 35, "magnetic_order": "none"}, "notes_on_the_results": {"notes": ["The parameters are for atoms at rest. Velocities are for the γ ray of 73 keV. The splitting has the sign of eQVzz, for the ground level's tabulated quadrupole moment Q of +751 mb (Stone, IAEA, INDC(NDS)-0833, 2021).", "By Löwdin's projections in the DFT code, Ir's d orbitals hold 8.04 electrons, and dxy + dx²−y² − (dxz + dyz)/2 − dz² is −0.08, with z along the axis of Vzz. These counts move charge from anions to cations, so they compare only between sites with like neighbours, and to about 0.03 electron. A positive imbalance makes Vzz more positive, but uneven p orbitals, which aren't counted, often outweigh it.", "The isomer shift is against Ir metal, from the density at the nucleus by a straight line that is fitted to the measured shifts of 7 sites. So few sites make the known error itself unsure, and five of them are complex ions, which we calculated in salts of our own choice."]}, "run_times": {"this_property": ["r²SCAN single point with electric field gradients (9 atoms, 4,320 k-points): 1.7 min on 16 vCPUs (Intel Xeon).", "r²SCAN single point with electric field gradients on a coarser k-mesh as a check (9 atoms, 1,944 k-points): 2.6 min on 4 vCPUs (Intel Xeon).", "r²SCAN single point (9 atoms, 980 k-points): 25 s on 16 vCPUs (AMD EPYC).", "Together these used 44 vCPU-minutes."]}}